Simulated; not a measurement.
{"formula": "Sr3Ca3As4P2", "space_group": "P-62m", "property": "second-order optical susceptibility", "method": {"name": "r²SCAN perturbation theory to third order, for the electrons at low frequency with the ions held, on the structure from r²SCAN+rVV10", "program": "The DFT code, with our own scripts for the figures over directions", "known_error": "In our tests on CdTe, ZnGeP₂, GaAs and ZnO, whose gaps in r²SCAN are under 1.5 eV, the largest entries were 1.2, 1.2, 1.35 and 3.2 times those measured with infrared light (ZnO's by Zu et al., arXiv:2304.14532), and a smaller entry was far rougher."}, "notes": ["The response has local fields but no excitons, and keeps r²SCAN's own gap, which is about 0.4 eV on its k-mesh, though a mesh can miss the band edges.", "d is half of χ⁽²⁾, in Voigt's notation with x along a and z along c. Symmetry, and Kleinman's at low frequency, gives the entries that aren't listed, and all change sign in the inverted crystal.", "A powder's d is Kurtz and Perry's root mean square over orientations, which ignores phase matching. The largest d is a size, without its sign."], "caution": "The crystal's structure or ground state is in some doubt; see the notes after the results.", "structure": {"cell": {"a": 7.951, "c": 6.034}, "sites": [["Sr", "3f", 0.3527, 0, 0], ["Ca", "3g", 0.6948, 0, 0.5], ["As", "4h", "1/3", "2/3", 0.2945], ["P", "2e", 0, 0, 0.1931]], "relaxed_in": "r²SCAN+rVV10", "starting_structure": "a calculated one from the Open Quantum Materials Database"}, "values": {"powder_d_pm_per_V": 3.12, "largest_d_with_pump_and_harmonic_polarised_alike_pm_per_V": 4.52, "light_polarised_for_that_d": "along a", "d_pm_per_V": {"d11": 4.52}, "refractive_indices_for_light_polarised": {"across c": 2.477, "along c": 3.135}, "miller_ratio_pm_per_V": 0.012}, "ground_state": {"method": "r²SCAN+rVV10", "program": "dft", "energy_above_hull_meV_per_atom": 18, "magnetic_order": "none"}, "notes_on_the_results": {"notes": ["Miller's ratio is the powder's d over the cube of the mean linear susceptibility. The run bounds its own numerical error at 0.01 pm/V in an entry of d.", "The remaining notes are on the crystal's structure and ground state.", "In r²SCAN+rVV10, a gap as narrow as this crystal's is often half the real one, or less."]}, "run_times": {"this_property": ["r²SCAN DFPT Raman tensors and χ⁽²⁾ with their ground state (12 atoms, 36 k-points, 392-point k-mesh for the density and further k-points of its own for the field's response): 19 min on 16 vCPUs (Intel Xeon)."]}}